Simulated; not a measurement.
{"formula": "Sr3TeS2", "space_group": "Immm", "property": "point defect", "of": {"defect": "S vacancy"}, "method": {"name": "DD-RSH-CAM supercell at one k-point, with the atoms held where r²SCAN+rVV10 left them after a search in PBEsol, and corrected for its size", "program": "VASP 6.6.1, with our DFT code for the band gap and the permittivities, and pydefect 0.10.1 for the correction", "known_error": "Seven anion vacancies' levels were 0.2 eV from measured ones on average."}, "notes": ["Charges from +2 to 0 were calculated, in a supercell of 48 atoms whose images lie 10.8 Å apart. There, at one mean-value k-point, away from Γ, VASP relaxed six defect structures with PBEsol, and then, with r²SCAN+rVV10, the best at each charge that the defect held. A relaxation stops, often at its first step in the second functional, once it is predicted to gain under 4 meV more in the first or 8 meV in the second, and that gain is counted. One that runs out of steps may have up to 50 meV left. The size correction (after Kumagai and Oba) uses a static permittivity of 10.6 to 14.2 by axis.", "The remaining notes are on the crystal's structure and ground state.", "The gap in r²SCAN+rVV10 is typically 20 to 30% too narrow, by our tests.", "With spin–orbit coupling a gap in r²SCAN+rVV10 is usually too narrow, so it needn't be nearer the real one than the gap without."], "caution": "Some of these results are doubtful; see the notes after them.", "structure": {"cell": {"a": 4.384, "b": 6.296, "c": 13.246}, "sites": [["Sr", "2a", 0, 0, 0], ["Sr", "4i", 0, 0, 0.3176], ["Te", "2d", 0.5, 0, 0.5], ["S", "4j", 0.5, 0, 0.165]], "relaxed_in": "r²SCAN+rVV10", "starting_structure": "a calculated one from the Alexandria database"}, "values": {"host_band_gap_eV": 3.27, "stable_charges": [2, 1, 0], "further_charges_may_be_stable": true, "transition_levels": [{"charges": "+2/+1", "above_valence_band_eV": 1.52, "below_conduction_band_eV": 1.75}, {"charges": "+1/0", "above_valence_band_eV": 2.61, "below_conduction_band_eV": 0.66}]}, "ground_state": {"method": "r²SCAN+rVV10", "program": "our DFT code", "energy_above_hull_meV_per_atom": 55, "magnetic_order": "none"}, "notes_on_the_results": {"notes": ["VASP then ran DD-RSH-CAM on three of the defect's structures and on the perfect cell, with the atoms held. Those are the states that were stable in r²SCAN or might become so, and the hybrid hasn't tested any other charge. The valence-band top is the perfect cell's highest level, moved by r²SCAN's step from its k-point to the true top, and the gap of 3.3 eV is DD-RSH-CAM's by our DFT code. These values leave out spin–orbit coupling, which narrows the ground state's gap by 0.10 eV. DD-RSH-CAM's share of exact exchange falls from 100% at short range to 21% at long range, which is the inverse of the crystal's electronic permittivity, and is half way between at 0.4 Å.", "As the Fermi level rises through the gap, the defect's charge goes from +2 to +1, then 0. (+2/+1) lies 1.52 eV above the valence-band top and 1.75 eV below the conduction-band bottom. (+1/0) lies 2.61 eV above the valence-band top and 0.66 eV below the conduction-band bottom. No negative state was found to be stable in the gap.", "Counting from the valence-band top, the study from r²SCAN+rVV10's energies, in HSE06's gap of 2.6 eV, has (+2/+1) at 1.02 eV; (+1/0) at 2.23 eV. That puts (+2/+1) 1.63 eV and (+1/0) 0.42 eV below HSE06's conduction-band bottom.", "At a charge of +2, its 6 nearest Sr (at first 2.98 to 3.16 Å away) move about 0.25 Å outwards. At a charge of +1, with one unpaired electron and 64% of the atoms' spin on six Sr and one Te, its 6 nearest Sr (at first 2.98 to 3.16 Å away) move about 0.15 Å outwards. At a charge of 0, its 6 nearest Sr (at first 2.98 to 3.16 Å away) move by under 0.05 Å on average.", "No run was made at a negative charge, since the search stops where PBEsol shows no level of the defect's own for more electrons, so such a state isn't ruled out."]}, "run_times": {"this_property": ["Our DFT code, r²SCAN DFPT permittivity and Born charges with their ground state (6 atoms, 72 k-points, further k-points of its own for the field's response): 85 s on 4 vCPUs (Intel Xeon).", "Our DFT code, RPA@r²SCAN dielectric matrix at one q-point with its ground state (6 atoms, 4 k-points, 763 empty bands, 150 eV screening cutoff): 16 s on 16 vCPUs (Intel Xeon).", "Our DFT code, DD-RSH-CAM single point (6 atoms, 48 k-points): 31 s on 16 vCPUs (Intel Xeon).", "Our DFT code, DD-RSH-CAM's screened stand-in single point with band energies (6 atoms, 48 k-points, bands at 2 k-points): 60 s on 16 vCPUs (Intel Xeon).", "Our DFT code, r²SCAN single point, 2 runs (6 atoms): 6 s (48 k-points) and 10 s (192 k-points) on 4 vCPUs (AMD EPYC).", "Our DFT code, r²SCAN single point with band energies, 3 runs (6 atoms): from 8 s (48 k-points, bands at 24 k-points) to 13 s (48 k-points, bands at 78 k-points) on 4 vCPUs, summing to 31 s.", "Our DFT code, HSE06 single point with band energies (6 atoms, 48 k-points, bands at 2 k-points): 45 s on 16 vCPUs (Intel Xeon).", "Our DFT code, r²SCAN DFPT Γ-point phonons, permittivity and Born charges with their ground state (6 atoms, 72 k-points, further k-points of its own for the field's response): 37 s on 16 vCPUs (Intel Xeon).", "pydefect, finite-size charge corrections, 8 runs: 1 to 2 s each on 4 vCPUs, summing to 11 s.", "Its runs, timed or not, include those on the perfect crystal, and the semilocal search for the defect's structures."]}}